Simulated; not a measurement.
{"formula": "SrTiO3", "space_group": "R-3c", "property": "point defect", "of": {"defect": "interstitial O"}, "method": {"name": "HSE06 supercell at one k-point, with the atoms held where r²SCAN left them after a search in PBEsol, and corrected for its size", "program": "VASP 6.6.1, with our DFT code for the band gap and the permittivities, and pydefect 0.10.1 for the correction", "known_error": "This sort of defect wasn't checked systematically, but donors' levels deeper than 0.1 eV were 0.3 eV from measured ones on average, and anion vacancies' 0.5 eV."}, "notes": ["Charges from 0 to −2 were calculated, in a supercell of 60 atoms whose images lie 9.6 Å apart. There, at one mean-value k-point, away from Γ, VASP relaxed nine defect structures with PBEsol, and then, with r²SCAN, the best at each charge that the defect held. A relaxation stops, often at its first step in the second functional, once it is predicted to gain under 4 meV more in the first or 8 meV in the second, and that gain is counted. One that runs out of steps may have up to 50 meV left. The size correction (after Kumagai and Oba) uses a static permittivity taken as over 200. In our DFT code's perturbation theory with r²SCAN a polar vibration is imaginary, at 92i cm⁻¹, so the crystal has no static permittivity of its own, and that vibration is taken as real and very soft.", "Only its likeliest places were calculated, so a lower one may have been missed. Only the nearest neighbours are listed, so longer bonds may be left out.", "In such a compound of Ti, HSE06's gap may be too wide as well as too narrow, and the levels' depths err with it.", "The remaining notes are on the crystal's structure and ground state.", "The gap in r²SCAN is typically 20 to 30% too narrow, by our tests."], "caution": "Some of these results are doubtful; see the notes after them.", "structure": {"cell": {"a": 5.526, "c": 13.518}, "sites": [["Sr", "6a", 0, 0, 0.25], ["Ti", "6b", 0, 0, 0], ["O", "18e", 0.4815, 0, 0.25]], "relaxed_in": "r²SCAN", "starting_structure": "a calculated one from the Open Quantum Materials Database"}, "values": {"host_band_gap_eV": 3.4, "stable_charges": [0, -2], "further_charges_may_be_stable": true, "transition_levels": [{"charges": "0/-2", "above_valence_band_eV": 2.26, "below_conduction_band_eV": 1.14}]}, "ground_state": {"method": "r²SCAN", "program": "our DFT code", "energy_above_hull_meV_per_atom": 0, "magnetic_order": "none"}, "notes_on_the_results": {"notes": ["By its imaginary polar vibration the perfect crystal would distort at 0 K, and these numbers are for the undistorted form.", "VASP then ran HSE06 on four of the defect's structures and on the perfect cell, with the atoms held. Those are the states that were stable in r²SCAN or might become so, and the hybrid hasn't tested any other charge. The valence-band top is the perfect cell's highest level, moved by r²SCAN's step from its k-point to the true top, and the gap of 3.4 eV is HSE06's by our DFT code.", "As the Fermi level rises through the gap, the defect's charge goes from 0 to −2. (0/−2) lies 2.26 eV above the valence-band top and 1.14 eV below the conduction-band bottom. It takes more than one electron at once (negative U), and there the charge −1 lies 0.49 eV higher. No positive state was found to be stable in the gap.", "Counting from the valence-band top, the study from r²SCAN's energies, in the same gap, has (0/−2) at 2.15 eV.", "At a charge of −2, it has 2 Ti at 1.96 Å, 1 O at 2.21 Å and 2 Sr at 2.34 Å, and one O atom has moved 1.0 Å away from it. At a charge of 0, it has 1 O at 1.42 Å, and one O atom has moved 0.7 Å away from it.", "At a charge of −2, HSE06 leaves a force of 0.7 eV/Å, net of any in the perfect cell, on an atom, so that state might gain up to some tenths of an eV by relaxing.", "No run was made at a positive charge, since the search stops where PBEsol shows no level of the defect's own for more holes, so such a state isn't ruled out."]}, "run_times": {"this_property": ["Our DFT code, r²SCAN single point, 2 runs (10 atoms): 6 s (4×4×4 k-mesh) and 6 s (7×7×7 k-mesh) on 4 vCPUs (AMD EPYC).", "Our DFT code, HSE06 single point (10 atoms, 4×4×4 k-mesh): 10 s on 16 vCPUs (AMD EPYC).", "Our DFT code, r²SCAN single point with band energies (10 atoms, 243 k-points, bands at 4 k-points): 7 s on 4 vCPUs (AMD EPYC).", "Our DFT code, r²SCAN DFPT Γ-point phonons, permittivity and Born charges with their ground state (10 atoms, 5×5×5 k-mesh, further k-points of its own for the field's response): 19 s on 16 vCPUs (AMD EPYC).", "pydefect, finite-size charge corrections, 16 runs: 2 to 4 s each on 4 vCPUs, summing to 45 s.", "Its runs, timed or not, include those on the perfect crystal, and the semilocal search for the defect's structures."]}}